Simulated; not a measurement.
{"formula": "Y2Pd6P", "space_group": "Fm-3m", "property": "electric field gradients and quadrupole couplings", "method": {"name": "r²SCAN", "program": "dft", "known_error": "In our tests on 74 crystals, 83 quadrupole couplings of various elements lay typically 10% from the measured ones, and within 25% four times in five, though small ones can be far off."}, "notes": ["The gradients are for atoms at rest. Vzz is the tensor's principal value of largest size."], "values": {"sites": {"Y": {"Vzz_1e21_V_per_m2": 0.0}, "Pd": {"Vzz_1e21_V_per_m2": null}, "P": {"Vzz_1e21_V_per_m2": 0.0}}}, "structure": {"cell": {"a": 8.575}, "sites": [["Y", "8c", 0.25, 0.25, 0.25], ["Pd", "24e", 0.2676, 0, 0], ["P", "4a", 0, 0, 0]], "relaxed_in": "r²SCAN", "starting_structure": "a calculated one from the Alexandria database"}, "ground_state": {"method": "r²SCAN", "program": "dft", "energy_above_hull_meV_per_atom": 62, "magnetic_order": "none"}, "notes_on_the_results": {"notes": ["In 10²¹ V/m², Vzz comes out as −6.0 (asymmetry 0.00) at Pd. That isn't given as a value, since it's what is left of large parts that cancel, on which our codes have disagreed."]}, "run_times": {"this_property": ["r²SCAN single point with electric field gradients, 2 runs (9 atoms): 13 s (11×11×11 k-mesh) and 20 s (14×14×14 k-mesh) on 4 vCPUs (AMD EPYC)."]}}